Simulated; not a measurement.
{"formula": "Au4InGaSn2", "space_group": "Imma", "property": "Mössbauer parameters", "of": {"nucleus": "119Sn"}, "method": {"name": "r²SCAN", "program": "dft", "known_error": "In our tests its isomer shifts missed 27 measured ones by 0.12 mm/s on average, and its splittings were typically a quarter off, and too large for tin(II)."}, "notes": ["The parameters are for atoms at rest. Velocities are for the γ ray of 23.87 keV. The splitting has the sign of eQVzz, for the excited level's tabulated quadrupole moment Q of −132 mb (Stone, IAEA, INDC(NDS)-0833, 2021). A site's number counts its element's sites in the structure's order.", "The isomer shift is against CaSnO₃ or SnO₂, from the density at the nucleus by a straight line that is fitted to the measured shifts of 27 sites. How well it ranks similar crystals hasn't been tested.", "Spin–orbit coupling is left out, which can move the gradients at and beside Au, In and Sn. In our tests it moved some heavy elements' by next to nothing, and Bi's in Bi₂Se₃ by over half."], "structure": {"cell": {"a": 8.095, "b": 7.763, "c": 11.218}, "sites": [["Au", "8h", 0, 0.0192, 0.25], ["Au", "8i", 0.2502, 0.25, 0.4902], ["In", "4a", 0, 0, 0], ["Ga", "4c", 0.25, 0.25, 0.25], ["Sn", "4b", 0, 0, 0.5], ["Sn", "4d", 0.25, 0.25, 0.75]], "relaxed_in": "r²SCAN", "starting_structure": "a calculated one from the Alexandria database"}, "values": {"sites": {"Sn1": {"isomer_shift_mm_per_s": 2.4, "quadrupole_splitting_mm_per_s": -0.3, "Vzz_1e21_V_per_m2": 3.64, "asymmetry": 0.18, "Vzz_axis": "at 55° to its shortest bond (to Au)"}, "Sn2": {"isomer_shift_mm_per_s": 2.6, "quadrupole_splitting_mm_per_s": -0.12, "Vzz_1e21_V_per_m2": 1.34, "asymmetry": 0.62, "Vzz_axis": "at 58° to its shortest bond (to Au)"}}, "mean_isomer_shift_mm_per_s": 2.5}, "ground_state": {"method": "r²SCAN", "program": "dft", "energy_above_hull_meV_per_atom": 79, "magnetic_order": "none"}, "notes_on_the_results": {"notes": ["At Sn1, a coarser mesh of k-points changes the quadrupole splitting by 0.03 mm/s.", "At Sn2, a coarser mesh of k-points changes the quadrupole splitting by 0.03 mm/s.", "By Löwdin's projections, Sn1's valence shell holds 1.71 s and 2.50 p electrons, of which the p orbital along the axis of Vzz holds 0.81 electrons, and the two across it 0.85 each on average; Sn2's valence shell holds 1.75 s and 2.41 p electrons, of which the p orbital along the axis of Vzz holds 0.80 electrons, and the two across it 0.80 each on average. These counts move charge from anions to cations, so they compare only between sites with like neighbours, and to about 0.03 electron. In our tests an imbalance of under 0.2 electron followed the gradient poorly. In a few test crystals an s electron was worth about +3.6 mm/s of shift, and a p electron −0.4."]}, "run_times": {"this_property": ["r²SCAN single point with electric field gradients, 2 runs (16 atoms): 18 s (288 k-points) and 38 s (8×8×8 k-mesh) on 16 vCPUs (Intel Xeon).", "r²SCAN single point (16 atoms, 288 k-points): 32 s on 16 vCPUs (Intel Xeon).", "Together these used 23 vCPU-minutes."]}}